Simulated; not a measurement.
{"formula": "Mg13Al14", "space_group": "Im-3m", "property": "surface energy and work function", "of": {"face": "(2 1 1)", "termination": "MgAl (out of MgAl3), with Al at 0.32 Å, Mg2Al2 at 1.41 Å, 2 Al (out of MgAl3) at 1.57 Å and 2 Mg at 2.71 Å beneath it as cut"}, "method": {"name": "r²SCAN on a slab", "program": "dft", "known_error": "In our r²SCAN tests, work functions were 0.2 eV too low on average and up to 0.7 (37 faces of 16 crystals), and five elements' mean surface energies within 21% of measurement; compounds' are untested."}, "notes": ["The surface stress is rough: in our test on one face of a metal, it went from 0.8 to 1.9 N/m with the mesh and the thickness.", "The cut isn't flat, but goes round some atoms.", "The cut breaks 32.1 Mg–Al (2.99 to 3.33 Å), 12.8 Mg–Mg (2.92 to 3.18 Å) and 3.2 Al–Al (2.77 Å) bonds per nm², for the two new faces together.", "The slab is bare and stoichiometric. A learned potential (PET-OMat) chose its cut and starting positions, from which r²SCAN relaxed it, with its middle held. A reconstruction may have been missed, and no other thickness was tried.", "The remaining notes are on the crystal's structure and ground state.", "A real form can lie above another if it is made at high pressure or temperature. DFT can also misrank two forms, as r²SCAN puts rutile above anatase, and hcp Co above bcc."], "caution": "Some of these results are doubtful; see the notes after them.", "values": {"surface_energy_J_per_m2": 0.73, "work_function_eV": 3.82, "tensile_surface_stress_averaged_over_directions_N_per_m": 1.4, "outer_atoms_move_out_from_slab_middle_A": {"Al": -0.09, "Mg": 0.12}}, "structure": {"cell": {"a": 10.09}, "sites": [["Mg", "2a", 0, 0, 0], ["Mg", "24h", 0, 0.3425, 0.3425], ["Al", "12e", 0.3037, 0, 0], ["Al", "16f", 0.1709, 0.1709, 0.1709]], "relaxed_in": "r²SCAN", "starting_structure": "a calculated one from the Materials Project", "slab": {"atoms": 81, "thickness_A": 12.4, "surface_cell": {"a": 8.74, "b": 14.27, "gamma": 90.0}}}, "ground_state": {"method": "r²SCAN", "program": "dft", "energy_above_hull_meV_per_atom": 101, "magnetic_order": "none"}, "notes_on_the_results": {"notes": ["Relaxing moves Mg atoms by up to 1.4 Å, so the values are of a face that has rearranged, and may no longer end as it was cut.", "Relaxed in a learned potential, the crystal itself gains a little by distorting, which may have lowered this surface energy by up to 0.05 J/m².", "Another cut of this face gives 0.71 J/m².", "The remaining notes are on the crystal's structure and ground state.", "Another structure of this formula, one built by analogy with a form of Ca₁₃Al₁₄, in space group C2/m, lies 46 meV per atom below the crystal."]}, "run_times": {"this_property": ["The learned potential PET-OMat, first guess at the structure, which DFT may not use (27 atoms): 13 s on 4 vCPUs (AMD EPYC).", "The learned potential PET-OMat, screening and relaxations of candidate slabs, 5 runs: from 1.9 min (at most 112 atoms, 1 face) to 5.8 min (at most 112 atoms, 6 faces) on 16 vCPUs, summing to 15 min.", "r²SCAN relaxation in a fixed cell, 6 runs (cell with vacuum): from 42 s (81 atoms, 16 k-points, 4 steps) to 2.9 min (108 atoms, 16 k-points, 6 steps) on 16 vCPUs (AMD EPYC), summing to 9.6 min.", "r²SCAN single point, 9 runs: from 32 s (27 atoms, 468 k-points) to 3.5 min (108 atoms, 36 k-points, cell with vacuum) on 16 vCPUs (AMD EPYC), summing to 13 min.", "Together these used 10 vCPU-hours.", "These runs were for 6 cuts of its faces together."]}}